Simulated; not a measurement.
{"formula": "LaGaOSe2", "space_group": "Pca2_1", "property": "Raman spectrum", "method": {"name": "harmonic modes at Γ, from force constants, Born charges and Raman tensors by perturbation theory in r²SCAN, with Placzek's formula for a powder's areas at 532 nm and 300 K, off resonance", "program": "The DFT code, with our own scripts for the modes, their symmetries and their areas", "known_error": "In our tests on 40 insulators, half of 110 measured Raman lines were met within 1.4%, and nine in ten within 7%; the line of largest area was the one that is measured strongest in 8 of 10 crystals (whose spectra we took from memory), and no efficiency was set against a measured one."}, "notes": ["Strongest means of largest area. Widths aren't calculated, and a narrow line may stand taller.", "Only a few kinds of bond are examined in naming a mode's motion, so it may also stretch others.", "The remaining notes are on the crystal's structure and ground state.", "The gap in r²SCAN is typically 20 to 30% too narrow, by our tests."], "caution": "Some of these results are doubtful; see the notes after them.", "structure": {"cell": {"a": 6, "b": 12.294, "c": 5.978}, "sites": [["La", "4a", 0.0025, 0.0953, 0], ["Ga", "4a", 0.0787, 0.3985, 0.4099], ["O", "4a", 0.2507, 0.9986, 0.7469], ["Se", "4a", 0.0068, 0.7795, 1.0021], ["Se", "4a", 0.0279, 0.4155, 1.0062]], "relaxed_in": "r²SCAN", "starting_structure": "a calculated one from the Materials Project"}, "values": {"lines_allowed_by_symmetry": 57, "strongest_line_cm-1": 153, "strongest_line_percent_of_area": 49, "strongest_line_efficiency_1e-9_per_cm_per_sr": 1600, "total_efficiency_1e-9_per_cm_per_sr": 3300, "lines": [{"frequency_cm-1": 45, "symmetry": "B1", "area_percent_of_strongest": null, "kinetic_energy_and_motion": "La 41%, Se 31%, Ga 25%"}, {"frequency_cm-1": 46, "symmetry": "A1", "area_percent_of_strongest": null, "kinetic_energy_and_motion": "La 41%, Se 29%, Ga 26%"}, {"frequency_cm-1": 70, "symmetry": "A1", "area_percent_of_strongest": "<1", "kinetic_energy_and_motion": "Se 57%, Ga 42%"}, {"frequency_cm-1": 74, "symmetry": "B2", "area_percent_of_strongest": 3, "kinetic_energy_and_motion": "Se 47%, La 41%"}, {"frequency_cm-1": 79, "symmetry": "A2", "area_percent_of_strongest": 6, "kinetic_energy_and_motion": "Se 74%, Ga 18%"}, {"frequency_cm-1": 81, "symmetry": "A2", "area_percent_of_strongest": 7, "kinetic_energy_and_motion": "Se 78%, Ga 17%"}, {"frequency_cm-1": 81, "symmetry": "B1", "area_percent_of_strongest": 3, "kinetic_energy_and_motion": "Se 70%, Ga 25%"}, {"frequency_cm-1": 82, "symmetry": "B2", "area_percent_of_strongest": 7, "kinetic_energy_and_motion": "Se 67%, La 21%"}, {"frequency_cm-1": 88, "symmetry": "A2", "area_percent_of_strongest": "<1", "kinetic_energy_and_motion": "Se 65%, Ga 33%"}, {"frequency_cm-1": 96, "symmetry": "B2", "area_percent_of_strongest": 1, "kinetic_energy_and_motion": "Ga 49%, Se 42%"}, {"frequency_cm-1": 96, "symmetry": "A1", "area_percent_of_strongest": 3, "kinetic_energy_and_motion": "Se 73%, La 19%"}, {"frequency_cm-1": 100, "symmetry": "A2", "area_percent_of_strongest": "<1", "kinetic_energy_and_motion": "La 72%, Se 19%"}, {"frequency_cm-1": 100, "symmetry": "A1", "area_percent_of_strongest": 1, "kinetic_energy_and_motion": "La 63%, Se 31%"}, {"frequency_cm-1": 101, "symmetry": "B1", "area_percent_of_strongest": "<1", "kinetic_energy_and_motion": "Se 73%"}, {"frequency_cm-1": 104, "symmetry": "B2", "area_percent_of_strongest": "<1", "kinetic_energy_and_motion": "Se 87%"}, {"frequency_cm-1": 105, "symmetry": "A1", "area_percent_of_strongest": "<1", "kinetic_energy_and_motion": "Se 63%, Ga 26%"}, {"frequency_cm-1": 106, "symmetry": "A2", "area_percent_of_strongest": "<1", "kinetic_energy_and_motion": "Ga 41%, Se 40%, La 19%"}, {"frequency_cm-1": 107, "symmetry": "B1", "area_percent_of_strongest": "<1", "kinetic_energy_and_motion": "Se 95%"}, {"frequency_cm-1": 116, "symmetry": "A2", "area_percent_of_strongest": "<1", "kinetic_energy_and_motion": "La 83%"}, {"frequency_cm-1": 116, "symmetry": "B1", "area_percent_of_strongest": "<1", "kinetic_energy_and_motion": "La 94%"}, {"frequency_cm-1": 119, "symmetry": "B2", "area_percent_of_strongest": "<1", "kinetic_energy_and_motion": "Ga 49%, Se 47%"}, {"frequency_cm-1": 120, "symmetry": "A1", "area_percent_of_strongest": 1, "kinetic_energy_and_motion": "Se 60%, La 22%, Ga 19%"}, {"frequency_cm-1": 120, "symmetry": "A2", "area_percent_of_strongest": "<1", "kinetic_energy_and_motion": "La 69%, Se 25%"}, {"frequency_cm-1": 122, "symmetry": "B2", "area_percent_of_strongest": "<1", "kinetic_energy_and_motion": "La 78%, Se 20%"}, {"frequency_cm-1": 123, "symmetry": "A2", "area_percent_of_strongest": "<1", "kinetic_energy_and_motion": "Se 47%, La 40%"}, {"frequency_cm-1": 131, "symmetry": "B1", "area_percent_of_strongest": "<1", "kinetic_energy_and_motion": "Se 52%, Ga 47%"}, {"frequency_cm-1": 153, "symmetry": "A1", "area_percent_of_strongest": 100, "kinetic_energy_and_motion": "Se 80%"}, {"frequency_cm-1": 175, "symmetry": "A1", "area_percent_of_strongest": 17, "kinetic_energy_and_motion": "La 90%"}, {"frequency_cm-1": 181, "symmetry": "A2", "area_percent_of_strongest": "<1", "kinetic_energy_and_motion": "Se 86%"}, {"frequency_cm-1": 188, "symmetry": "B1", "area_percent_of_strongest": "<1", "kinetic_energy_and_motion": "Se 71%"}, {"frequency_cm-1": 195, "symmetry": "B2", "area_percent_of_strongest": "<1", "kinetic_energy_and_motion": "La 94%"}, {"frequency_cm-1": 198, "symmetry": "B1", "area_percent_of_strongest": "<1", "kinetic_energy_and_motion": "La 84%"}, {"frequency_cm-1": 206, "symmetry": "B2", "area_percent_of_strongest": "<1", "kinetic_energy_and_motion": "Se 82%, Ga 16%; stretches Ga–Se"}, {"frequency_cm-1": 209, "symmetry": "A2", "area_percent_of_strongest": 1, "kinetic_energy_and_motion": "Se 63%, Ga 37%; stretches Ga–Se"}, {"frequency_cm-1": 212, "symmetry": "B1", "area_percent_of_strongest": 2, "kinetic_energy_and_motion": "Se 62%, Ga 38%; stretches Ga–Se"}, {"frequency_cm-1": 213, "symmetry": "A1", "area_percent_of_strongest": 9, "kinetic_energy_and_motion": "Se 68%, Ga 32%; stretches Ga–Se"}, {"frequency_cm-1": 215, "symmetry": "B2", "area_percent_of_strongest": 1, "kinetic_energy_and_motion": "Se 61%, Ga 35%; stretches Ga–Se"}, {"frequency_cm-1": 218, "symmetry": "A1", "area_percent_of_strongest": 4, "kinetic_energy_and_motion": "Ga 51%, Se 49%; stretches Ga–Se"}, {"frequency_cm-1": 236, "symmetry": "B2", "area_percent_of_strongest": "<1", "kinetic_energy_and_motion": "Se 65%, Ga 35%; stretches Ga–Se"}, {"frequency_cm-1": 242, "symmetry": "B1", "area_percent_of_strongest": "<1", "kinetic_energy_and_motion": "Ga 51%, Se 49%; stretches Ga–Se"}, {"frequency_cm-1": 243, "symmetry": "A1", "area_percent_of_strongest": "<1", "kinetic_energy_and_motion": "O 100%; stretches La–O"}, {"frequency_cm-1": 246, "symmetry": "B2", "area_percent_of_strongest": "<1", "kinetic_energy_and_motion": "O 99%; stretches La–O"}, {"frequency_cm-1": 251, "symmetry": "A2", "area_percent_of_strongest": "<1", "kinetic_energy_and_motion": "Se 51%, Ga 48%; stretches Ga–Se"}, {"frequency_cm-1": 259, "symmetry": "B1", "area_percent_of_strongest": "<1", "kinetic_energy_and_motion": "O 91%; stretches La–O"}, {"frequency_cm-1": 261, "symmetry": "A1", "area_percent_of_strongest": "<1", "kinetic_energy_and_motion": "O 91%; stretches La–O"}, {"frequency_cm-1": 283, "symmetry": "A2", "area_percent_of_strongest": "<1", "kinetic_energy_and_motion": "O 99%; stretches La–O"}, {"frequency_cm-1": 284, "symmetry": "B2", "area_percent_of_strongest": "<1", "kinetic_energy_and_motion": "Ga 61%, Se 32%; stretches Ga–Se"}, {"frequency_cm-1": 286, "symmetry": "A1", "area_percent_of_strongest": "<1", "kinetic_energy_and_motion": "O 99%; stretches La–O"}, {"frequency_cm-1": 292, "symmetry": "A2", "area_percent_of_strongest": 1, "kinetic_energy_and_motion": "Ga 59%, Se 41%; stretches Ga–Se"}, {"frequency_cm-1": 293, "symmetry": "B1", "area_percent_of_strongest": "<1", "kinetic_energy_and_motion": "Ga 58%, Se 41%; stretches Ga–Se"}, {"frequency_cm-1": 305, "symmetry": "B1", "area_percent_of_strongest": 3, "kinetic_energy_and_motion": "O 100%; stretches La–O"}, {"frequency_cm-1": 311, "symmetry": "A1", "area_percent_of_strongest": 16, "kinetic_energy_and_motion": "Ga 57%, Se 43%; stretches Ga–Se"}, {"frequency_cm-1": 379, "symmetry": "B2", "area_percent_of_strongest": 4, "kinetic_energy_and_motion": "O 100%; stretches La–O"}, {"frequency_cm-1": 384, "symmetry": "A2", "area_percent_of_strongest": 4, "kinetic_energy_and_motion": "O 100%; stretches La–O"}, {"frequency_cm-1": 447, "symmetry": "B2", "area_percent_of_strongest": "<1", "kinetic_energy_and_motion": "O 86%; stretches La–O"}, {"frequency_cm-1": 487, "symmetry": "A2", "area_percent_of_strongest": "<1", "kinetic_energy_and_motion": "O 99%; stretches La–O"}, {"frequency_cm-1": 488, "symmetry": "B1", "area_percent_of_strongest": "<1", "kinetic_energy_and_motion": "O 99%; stretches La–O"}], "optical_modes_by_where_symmetry_allows_them": {"Raman": "15A2", "Raman and infrared": "14A1 + 14B1 + 14B2"}, "mean_electronic_permittivity": 6.3}, "ground_state": {"method": "r²SCAN", "program": "dft", "energy_above_hull_meV_per_atom": 0, "magnetic_order": "none"}, "notes_on_the_results": {"notes": ["Its lines under 50 cm⁻¹ aren't counted among the strongest, in the shares or in the efficiencies. They lie close to the laser's own line, and their areas go nearly as the inverse square of an unsure frequency. As calculated, and in percent of the strongest line above 50 cm⁻¹, those areas are under 1 at 45 and 6 at 46 cm⁻¹.", "In the vibration at 153 cm⁻¹, with the largest move of an atom taken as 0.1 Å, the first-order changes of length include +0.03 to +0.06 Å for Ga–Se (2.31 to 2.44 Å long, and changing most at 2.44), −0.02 to −0.01 Å for La–O (2.41 to 2.43 Å long) and −0.09 to 0.00 Å for La–Se (3.35 to 3.94 Å long, and changing most at 3.88).", "For the three strongest lines above 50 cm⁻¹, the sites with at least 15% of the kinetic energy are: Se2 (56%) and Se1 (25%) in the A1 line at 153 cm⁻¹; La (90%) in the A1 line at 175 cm⁻¹; Ga (57%) and Se1 (39%) in the A1 line at 311 cm⁻¹. An element's sites are numbered in the structure's order.", "With a least direct gap of only 2.07 eV in r²SCAN, the Raman strengths are rough, and in our test a gap of 1.2 eV gave ZnO the wrong strongest line. They grow fast as a gap narrows, so any error in the gap shows in them, and a laser of 2.33 eV that is near the real gap, or above it, gives other strengths, by resonance.", "Polar modes are given at their transverse frequencies, with only the Raman area that is scattered within about 15 cm⁻¹ of those. Their longitudinal and oblique waves scatter at other frequencies, up to 502 cm⁻¹, and are left out of the lines, the total and the shares.", "A separate calculation of its harmonic spectrum, by frozen waves, found no imaginary mode at its own wavevectors."]}, "run_times": {"this_property": ["r²SCAN DFPT Γ-point phonons, permittivity and Born charges with their ground state (20 atoms, 48 k-points, further k-points of its own for the field's response): 3.5 min on 16 vCPUs (AMD EPYC).", "r²SCAN DFPT Raman tensors and χ⁽²⁾ with their ground state (20 atoms, 32 k-points, further k-points of its own for the field's response): 7.9 min on 16 vCPUs (Intel Xeon).", "Together these used 3.0 vCPU-hours."]}}